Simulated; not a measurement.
{"formula": "C14H24N2O16S2", "space_group": "P-1", "property": "effective masses", "method": {"name": "r²SCAN+rVV10 without spin–orbit coupling or phonons, as the bare bands' conductivity masses, averaged over each edge's carriers at 300 K", "program": "The DFT code and BoltzTraP2 26.3.1"}, "notes": ["A carrier's mass is the harmonic mean over directions.", "The distance to the next band is the least at one k-point, among the states within 0.1 eV of the edge.", "A density-of-states mass gives the effective density of states at 300 K, and can lie under the conductivity mass where a band isn't parabolic.", "Values are capped at 50 mₑ. A heavier mass is only rough, and the interpolation's noise can make it far too light.", "Coordinates of k are in the reciprocal axes of the conventional cell.", "The remaining notes are on the crystal's structure and ground state.", "In a crystal of molecules, the gap in r²SCAN+rVV10 was typically 35 to 45% narrower than by G₀W₀ in our tests."], "structure": {"cell": {"a": 6.976, "b": 6.97, "c": 11.237, "alpha": 78.76, "beta": 79.6, "gamma": 78.31}, "sites": [["C", "2i", 0.0757, 0.1526, 0.2198], ["C", "2i", 0.1183, 0.2789, 0.1113], ["C", "2i", 0.122, 0.9465, 0.2235], ["C", "2i", 0.2087, 0.2014, 0.0046], ["C", "2i", 0.2116, 0.8676, 0.1194], ["C", "2i", 0.2558, 0.9932, 0.0092], ["C", "2i", 0.3493, 0.9122, 0.8978], ["H", "2i", 0.0057, 0.2125, 0.3024], ["H", "2i", 0.0803, 0.4383, 0.1067], ["H", "2i", 0.195, 0.4313, 0.6456], ["H", "2i", 0.2483, 0.7086, 0.1217], ["H", "2i", 0.3104, 0.2412, 0.8378], ["H", "2i", 0.3078, 0.5468, 0.535], ["H", "2i", 0.3433, 0.0626, 0.5927], ["H", "2i", 0.308, 0.4455, 0.313], ["H", "2i", 0.4568, 0.6758, 0.8306], ["H", "2i", 0.4148, 0.9115, 0.4201], ["H", "2i", 0.4728, 0.543, 0.6696], ["H", "2i", 0.4778, 0.144, 0.3875], ["O", "2i", 0.0644, 0.5935, 0.3284], ["O", "2i", 0.1023, 0.1271, 0.5672], ["O", "2i", 0.2482, 0.3264, 0.901], ["O", "2i", 0.2525, 0.7596, 0.424], ["O", "2i", 0.3296, 0.4465, 0.6076], ["O", "2i", 0.3858, 0.0217, 0.7983], ["O", "2i", 0.3912, 0.7181, 0.9112], ["O", "2i", 0.4454, 0.3758, 0.303], ["N", "2i", 0.4894, 0.0015, 0.5646], ["S", "2i", 0.078, 0.7836, 0.3622]], "relaxed_in": "r²SCAN+rVV10", "starting_structure": "a measured one from the Crystallography Open Database"}, "values": {"electron_mass_mₑ": 36, "electron_masses_by_direction_mₑ": {"along a": 12, "at 25° from b": "over 50", "at 4° from [01−1]": "over 50"}, "electron_density_of_states_mass_mₑ": 15, "effective_density_of_conduction_states_at_300_K_per_cm3": 1.5e+21, "conduction_bottom_at": "zone-boundary point k = (0.5, 0.5, 0)", "distance_to_the_next_conduction_band_eV": 0.11, "hole_mass_mₑ": 18, "hole_masses_by_direction_mₑ": {"at 7° from the normal to the bc plane": 8.1, "at 17° from the normal to the ac plane": 36, "at 7° from c": "over 50"}, "hole_density_of_states_mass_mₑ": 9.7, "effective_density_of_valence_states_at_300_K_per_cm3": 7.6e+20, "valence_top_at": "zone-boundary point k = (0, 0.5, 0.5)", "distance_to_the_next_valence_band_eV": 0.09}, "ground_state": {"method": "r²SCAN+rVV10", "program": "dft", "energy_above_hull_meV_per_atom": 138, "magnetic_order": "none"}, "notes_on_the_results": {"notes": ["Electrons, whose edge lies at the zone-boundary point k = (0.5, 0.5, 0): 12.2 mₑ along a, 630 at 25° from b and 990 at 4° from [01−1], with a harmonic mean of 35.5. Their density-of-states mass, with all bands and valleys, is 14.9 mₑ. At the edge's own wavevector, the next band lies 0.28 eV higher. Among the states within 0.1 eV of the edge, that vertical distance falls to about 0.11 eV.", "Holes, whose edge lies at the zone-boundary point k = (0, 0.5, 0.5): 8.08 mₑ at 7° from the normal to the bc plane, 35.5 at 17° from the normal to the ac plane and 67 at 7° from c, with a harmonic mean of 18.0. Their density-of-states mass, with all bands and valleys, is 9.70 mₑ. At the edge's own wavevector, the next band lies 0.20 eV lower. Among the states within 0.1 eV of the edge, that vertical distance falls to about 0.09 eV.", "The remaining notes are on the crystal's structure and ground state.", "Its volume ends 6% smaller than in the measured structure from which it began. The calculation leaves out thermal and zero-point expansion."], "on_the_method": {"known_error": "We have no test on crystals of molecules or on bands as narrow as its electrons' and holes', whose masses depend strongly on the functional, and whose real carriers often hop as small polarons."}}, "run_times": {"this_property": ["r²SCAN+rVV10 single point with band energies, 4 runs (58 atoms, 24 k-points): from 13 s (bands at 55 k-points) to 51 s (bands at 320 k-points) on 16 vCPUs (AMD EPYC), summing to 1.9 min.", "BoltzTraP2, band interpolation and Boltzmann transport (58 atoms, 4 bands, 167 irreducible k-points): 3 s on 4 vCPUs (AMD EPYC).", "Together these used 31 vCPU-minutes."]}}